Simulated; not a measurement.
{"formula": "MgZn3S4", "space_group": "Pm", "property": "surface energy and band edges", "of": {"face": "(0 0 1)", "terminations": ["ZnS, with ZnS at 1.07 Å and ZnS at 3.26 Å beneath it as cut", "MgS, with ZnS at 1.16 Å beneath it as cut"]}, "method": {"name": "r²SCAN on a slab, with HSE06 for the band edges that are marked so", "program": "dft", "known_error": "In our tests on ten faces, ionisation energies were on average 0.4 eV off in HSE06 and 0.8 in r²SCAN, and up to 1.1 and 1.7 too low (MgO), and seven faces' affinities 0.3 and 0.4 eV off on average, and up to 0.9 and 1.2; the surface energy is untested."}, "notes": ["The band edges are the crystal's own, and leave out the face's states in the gap, which either side may hold.", "The cut breaks 4.1 Mg–S (2.43 Å) and 4.1 Zn–S (2.36 Å) bonds per nm², for the two new faces together.", "The slab's two sides differ, so its energy and stress are their means, and any pair of numbers is in the order of the terminations.", "The slab is bare and stoichiometric. A learned potential (PET-OMat) chose its cut and starting positions, from which r²SCAN relaxed it, with its middle held. A reconstruction may have been missed.", "The remaining notes are on the crystal's structure and ground state.", "The gap in r²SCAN is typically 20 to 30% too narrow, by our tests."], "structure": {"cell": {"a": 6.308, "b": 3.856, "c": 6.694, "beta": 90.03}, "sites": [["Mg", "1a", 0, 0, 0], ["Zn", "1a", 0.4992, 0, 0.6632], ["Zn", "1b", 0.4993, 0.5, 0.17], ["Zn", "1b", 1, 0.5, 0.5004], ["S", "1a", 0.1276, 0, 0.6577], ["S", "1a", 0.6125, 0, 0.9988], ["S", "1b", 0.1301, 0.5, 0.1768], ["S", "1b", 0.6271, 0.5, 0.5006]], "relaxed_in": "r²SCAN", "starting_structure": "a calculated one from the Alexandria database", "slab": {"atoms": 24, "thickness_A": 20.1, "surface_cell": {"a": 3.86, "b": 6.31, "gamma": 90.0}}}, "values": {"mean_surface_energy_J_per_m2": 0.56, "ionisation_energy_eV": [6.61, 5.98], "electron_affinity_eV": [3.66, 3.03], "ionisation_energy_hse06_eV": [7.03, 6.43], "electron_affinity_hse06_eV": [3.45, 2.85], "filled_surface_states_above_valence_top_eV": 0.18, "mean_tensile_surface_stress_averaged_over_directions_N_per_m": 0.1, "outer_atoms_move_out_from_slab_middle_A": [{"Zn": -0.55, "S": 0.19}, {"Mg": -0.42, "S": 0.1}]}, "ground_state": {"method": "r²SCAN", "program": "dft", "energy_above_hull_meV_per_atom": 19, "magnetic_order": "none"}, "notes_on_the_results": {"notes": ["Another cut of this face gives 0.49 J/m², as the mean of its two sides."]}, "run_times": {"this_property": ["The learned potential PET-OMat, first guess at the structure, which DFT may not use (8 atoms): 7 s on 4 vCPUs (AMD EPYC).", "The learned potential PET-OMat, screening and relaxations of candidate slabs, 3 runs (at most 128 atoms): from 31 s (1 face) to 2.3 min (13 faces) on 16 vCPUs, summing to 3.4 min.", "r²SCAN single point, 13 runs: from 8 s (8 atoms, 84 k-points) to 40 s (24 atoms, 24 k-points, cell with vacuum) on 4 vCPUs (AMD EPYC), summing to 4.8 min.", "r²SCAN single point, 6 runs (12 k-points, cell with vacuum): from 11 s (24 atoms) to 23 s (48 atoms) on 16 vCPUs, summing to 1.8 min.", "r²SCAN relaxation in a fixed cell, 8 runs (cell with vacuum): from 10 s (16 atoms, 15 k-points, 4 steps) to 26 s (48 atoms, 9 k-points, 5 steps) on 16 vCPUs (AMD EPYC), summing to 2.1 min.", "r²SCAN single point with band energies, 4 runs (cell with vacuum): from 20 s (24 atoms, 24 k-points, bands at 26 k-points) to 57 s (40 atoms, 12 k-points, bands at 20 k-points) on 16 vCPUs, summing to 2.8 min.", "r²SCAN single point with band energies, 2 runs (8 atoms, bands at 1 k-point): 8 s (54 k-points) and 8 s (48 k-points) on 4 vCPUs (AMD EPYC).", "HSE06 single point, 5 runs: from 10 s (8 atoms, 54 k-points) to 31 s (32 atoms, 4 k-points, cell with vacuum) on 16 vCPUs (AMD EPYC), summing to 2.0 min.", "Together these used 3.6 vCPU-hours.", "These runs were for 4 cuts of its faces together."]}}